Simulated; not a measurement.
{"formula": "Os", "space_group": "P6_3/mmc", "property": "the elastic constants, and the bulk, shear and Young's moduli, in a hybrid", "method": {"name": "small strains in a hybrid, starting from the crystal as relaxed in PBE0", "program": "dft", "run_in": "PBE0", "as_run": ["The DFT code strained the relaxed crystal in PBE0. Its stresses are corrected for a coarse k-mesh by runs of r²SCAN. r²SCAN has next to no gap there, so that correction is rough. With unscreened exchange a metal's shear constants may be further off."], "in_general": "The crystal is strained slightly along each independent direction, in the hybrid that relaxed it and its own magnetic order. Each cell's atoms are relaxed on a coarse k-mesh, and r²SCAN's change of stress on a fine one corrects for that, except in a magnetic or correlated insulator, or where a strain nearly closes r²SCAN's gap. The moduli are Hill's means at 0 K. The DFT code relaxes the crystal and each strained cell's atoms, and gives the stresses. Our own scripts combine them and fit the constants."}, "caution": "Some of these results are doubtful; see the notes after them.", "values": {"bulk_modulus_in_GPa": 460, "shear_modulus_in_GPa": 311, "Young's_modulus_in_GPa": 762}, "structure": {"cell": {"a": 2.727, "c": 4.289}, "sites": [["Os", "2c", "1/3", "2/3", 0.25]], "relaxed_in": "PBE0", "starting_structure": "a measured one from the Crystallography Open Database"}, "notes_on_the_results": {"notes": ["The DFT code strained the relaxed crystal in PBE0. Its stresses are corrected for a coarse k-mesh by runs of r²SCAN. r²SCAN has next to no gap there, so that correction is rough. With unscreened exchange a metal's shear constants may be further off.", "Elastic constants in GPa (atoms relaxed under strains of about 2%, x along a and y in the plane of a and b): C₁₁ = 854, C₁₂ = 243, C₁₃ = 250, C₃₃ = 954, C₄₄ = 306.", "A polycrystal, by Hill's mean: bulk modulus 460 GPa, shear modulus 311 GPa, Young's modulus 762 GPa, Poisson's ratio 0.22.", "With 2,560 k-points on the coarse mesh in place of 1,764, the bulk and shear moduli are 460 and 319 GPa, and single strains' stiffnesses move by up to 3%.", "Held at the hybrid's lattice and not its own, and with its atoms relaxed, r²SCAN gives a bulk modulus of 462 GPa and a shear modulus of 294 GPa."], "on_the_method": {"caveats": ["With 2,560 k-points on the coarse mesh in place of 1,764, the bulk and shear moduli are 460 and 319 GPa, and single strains' stiffnesses move by up to 3%."]}}, "run_times": {"this_calculation": ["r²SCAN relaxation in a fixed cell for the elastic constants, 5 runs (2 atoms, 17,100 k-points): from 4 s (1 step) to 75 s (3 steps) on 16 vCPUs, summing to 2.5 min.", "PBE0 relaxation in a fixed cell for the elastic constants, 4 runs (2 atoms, 1,764 k-points): from 28 s (1 step) to 8.7 min (3 steps) on 16 vCPUs, summing to 11 min.", "r²SCAN single point for the elastic constants, 10 runs (2 atoms): from 2 s (1,764 k-points) to 10 s (2,560 k-points) on 4 vCPUs (Intel Xeon), summing to 61 s.", "r²SCAN single point for the elastic constants, 2 runs (2 atoms, 17,100 k-points): 8 to 9 s each on 16 vCPUs (AMD EPYC).", "PBE0 single point for the elastic constants, 4 runs (2 atoms, 2,560 k-points): 48 s to 2.8 min each on 16 vCPUs (Intel Xeon), summing to 7.0 min.", "Together these used 5.6 vCPU-hours."]}}